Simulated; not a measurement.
{"property": "migration barrier of a dopant or an impurity", "host": "InGaZnO4", "host_structure": "ordered crystalline", "guest": "B", "defect": "interstitial B", "charge": 3, "unpaired_electrons": 0, "choice_of_charge": "A rough first look in r²SCAN tried the charges +3, +1 and −1, and set aside +1 and −1, for which it had no lowest form that held its carriers. This one was taken as the only one left. It needn't be the stable one at a given Fermi level.", "definition": "The highest point of the lowest path that was found on which the guest can travel without end in at least one direction, counted from the defect's lowest form (a form is a relaxed local minimum), at a fixed charge and spin. As for diffusion in equilibrium, the path needn't pass through that form, though a guest that starts there has to get out of it first. The guest may take a host atom's site while that atom stays beside it (within 3.3 Å for the lowest form, unless the path has a lower one, and about 4.6 Å on the way, or 0.3 Å more in the larger cell). It leaves out the energy to form the defect, and any trapping at others.", "method": "Plane-wave PAW DFT in our DFT code, on the host's r²SCAN lattice, with the supercell fixed and all atoms free. Forms were relaxed from many starts and joined by climbing-image elastic bands, in r²SCAN at 420 eV, in 84 sites with one mean-value k-point. The search then went on from its low forms and hops in 252 sites with one mean-value k-point. In all it took 198 relaxations and 197 bands in r²SCAN. r²SCAN's barrier is from single points on the deciding structures, at 520 eV with 2×2×2 k-points. HSE06's adds to each of those the change from r²SCAN to HSE06 in the 84-site cell, where both relaxed the forms and the bands. HSE06 had no search of its own. The barrier has no spin polarisation. Single points at 420 eV, with the searches' k-points, then tested the lowest form and the highest saddle against r²SCAN's triplet and, if that lay under 2.5 eV above, against a start with opposite spins. Warnings about magnetism can come from those. A charged cell has a uniform background, and no correction, which would nearly cancel in a barrier. There is no zero-point, thermal, spin–orbit or added dispersion term.", "known_errors": "Against measured barriers of interstitials, r²SCAN missed 13 in covalent semiconductors, mostly silicon, by 0.11 eV on average (at worst 0.75 too low); 5 of H, Li and He in TiO₂, SnO₂ and In₂O₃ by 0.42 eV on average (at worst 1.15 too low); and 10 loosely measured ones, most in nitrides, by 0.43 eV on average (at worst 1.15 too low). HSE06 did about as well. None was of a halogen or in HfO₂, ZrO₂ or Al₂O₃, and a measured barrier can include trapping or be along a harder direction. The search can miss a lower form or path. A second one, with other random starts and twice the effort, moved 3 of 97 barriers by over 0.1 eV. VASP, on the same structures, came within 0.02 eV of 18 r²SCAN barriers of closed-shell defects in hosts with a gap, on average, and 0.11 at worst.", "migration_barrier_eV": {"r2SCAN": 1.33, "HSE06": 1.29}, "r2SCAN_barrier_is_for_travel": "along [0 1 0]", "directions": {"about": "These are r²SCAN's as relaxed, and those by extent count from form A. Directions and planes are in the conventional cell, and stand for their equivalents, which together may span more dimensions than one path does. All but the lowest had a lighter search, and so are upper bounds.", "r2SCAN_barriers_by_extent_of_travel_eV": {"along [0 1 0]": 1.33, "within the (0 0 1) plane": 1.6, "in all three dimensions": 4.15}}, "path": {"about": "Structures and energies here are r²SCAN's as relaxed, before the final single points, and energies count from form A. A letter stands for all of a form's copies by symmetry, and a hop may be taken either way. Up to five of the lowest forms are listed, with those on the path. Other atoms than those named may lie well off their sites.", "forms": {"A": {"r2SCAN_energy_eV": 0.0, "is": "B between the sites. Nearest to the guest are 3 O at 1.38 to 1.40 Å."}, "B": {"r2SCAN_energy_eV": 0.01, "is": "B between the sites. Nearest to the guest are 4 O at 1.47 to 1.53 Å."}, "C": {"r2SCAN_energy_eV": 0.02, "is": "B between the sites. Nearest to the guest are 3 O at 1.37 to 1.40 Å."}, "D": {"r2SCAN_energy_eV": 0.03, "is": "B between the sites. Nearest to the guest are 4 O at 1.49 to 1.51 Å."}, "E": {"r2SCAN_energy_eV": 0.23, "is": "B between the sites. Nearest to the guest are 3 O at 1.37 to 1.41 Å."}, "F": {"r2SCAN_energy_eV": 1.01, "is": "B between the sites. Nearest to the guest are 4 O at 1.48 to 1.55 Å."}, "G": {"r2SCAN_energy_eV": 1.05, "is": "B between the sites. Nearest to the guest are 4 O at 1.45 to 1.55 Å."}, "H": {"r2SCAN_energy_eV": 1.14, "is": "B between the sites. Nearest to the guest are 3 O at 1.38 to 1.40 Å."}}, "hops": [{"hop": 1, "between": ["B", "A"], "largest_moves": "B by 0.6 Å", "r2SCAN_energies_along_it_eV": [0.01, 0.16, 0.1, 0.03, 0.0]}, {"hop": 2, "between": ["C", "B"], "largest_moves": "B by 0.7 Å", "r2SCAN_energies_along_it_eV": [0.02, 0.09, 0.21, 0.09, 0.01]}, {"hop": 3, "between": ["C", "G"], "largest_moves": "O by 1.1 Å and B by 0.7 Å", "r2SCAN_energies_along_it_eV": [0.02, 0.13, 0.48, 1.14, 1.05]}, {"hop": 4, "between": ["G", "H"], "largest_moves": "O by 0.6 Å and B by 0.5 Å", "r2SCAN_energies_along_it_eV": [1.05, 1.14, 1.3, 1.2, 1.14]}, {"hop": 5, "between": ["H", "F"], "largest_moves": "B by 0.8 Å", "r2SCAN_energies_along_it_eV": [1.14, 1.22, 1.33, 1.07, 1.01], "is_the_highest": true}, {"hop": 6, "between": ["C", "F"], "largest_moves": "O by 1.0 Å and B by 0.7 Å", "r2SCAN_energies_along_it_eV": [0.02, 0.19, 0.7, 1.13, 1.01]}], "a_sequence_of_hops_that_repeats": [1, 2, 3, 4, 5, 6, 2, 1], "at_the_highest_saddle": "Nearest to the guest are 3 O at 1.40 to 1.44 Å and 1 O at 2.01 Å.", "in_HSE06": "Its value is from another path than this one, which comes close in r²SCAN."}, "r2SCAN_as_relaxed_by_sites_in_the_supercell_eV": {"84": 1.42, "252": 1.33, "84, for the larger cell's form and saddle": 1.42}, "structures": {"about": "The cells are the host's r²SCAN ones. The atoms are those within 4.5 Å of the guest, in Å from it, as r²SCAN relaxed them. The saddle needn't lie beside the lowest form.", "space_group": "P2/m (10)", "conventional_cell_ang": [[5.758, 0.0, 0.0], [0.0, 3.296, 0.0], [-2.003, 0.0, 8.598]], "supercell_ang": [[7.76, 9.887, -8.598], [7.76, -9.887, -8.598], [-9.513, 9.887, -8.598]], "lowest_form": ["B 0.00 0.00 0.00", "O -0.31 -1.21 0.57", "O -0.31 1.21 0.57", "O 0.53 0.00 -1.29", "Zn -0.44 -1.83 -1.60", "Zn -0.44 1.83 -1.60", "In 0.61 0.00 2.45", "O 2.49 0.00 0.59", "Ga 2.56 0.00 -1.33", "O -1.48 0.00 2.81", "O -2.35 1.65 -1.58", "O -2.35 -1.65 -1.58", "O -3.26 0.00 0.52", "In -2.36 -1.63 1.66", "In -2.36 1.63 1.66", "Ga -3.27 0.00 -1.43", "O 1.60 -1.79 2.72", "O 1.60 1.79 2.72", "O 0.68 3.33 -1.70", "O 0.68 -3.33 -1.70", "In 0.64 3.36 1.67", "In 0.64 -3.36 1.67", "O -0.23 -1.61 -3.65", "O -0.23 1.61 -3.65", "O 3.42 1.64 -1.60", "O 3.42 -1.64 -1.60", "Ga 0.64 0.00 -4.10", "O 2.36 0.00 -3.42", "O 2.50 3.30 0.52", "O 2.50 -3.30 0.52", "In 3.48 -1.65 1.62", "In 3.48 1.65 1.62", "O -1.28 3.19 2.70", "O -1.28 -3.19 2.70", "Ga 2.53 3.31 -1.42", "Ga 2.53 -3.31 -1.42"], "highest_saddle": ["B 0.00 0.00 0.00", "O 1.19 0.10 -0.75", "O 0.17 -0.75 1.20", "O -0.86 1.15 -0.17", "O -1.40 -1.32 -0.58", "Zn 1.62 0.45 1.80", "Ga -1.63 -1.34 1.46", "In 0.53 -1.47 -2.22", "In 0.53 1.94 -1.86", "Ga -1.38 1.84 1.64", "O -0.56 0.33 -2.76", "O 0.49 2.02 1.93", "In -2.43 0.22 -1.75", "O -2.49 0.29 1.76", "O 1.41 -2.93 -0.73", "Zn 1.43 -3.01 1.21", "O 3.45 0.31 1.51", "In 3.45 0.27 -1.64", "O 1.43 3.51 -0.69", "O -1.35 -1.38 3.50", "O 1.33 0.25 3.77", "O 2.59 -1.34 -2.78", "Zn 1.44 3.62 1.30", "O 2.46 1.86 -2.77", "O -2.40 -3.00 1.60", "In -2.41 -3.04 -1.63", "O -0.59 -3.16 -2.73", "O -4.26 0.29 -0.65", "O -1.43 1.92 3.64", "Ga 0.39 -1.34 4.13", "O -2.28 3.45 1.43", "O -0.57 3.56 -2.63", "Ga 0.43 2.00 3.99"]}, "warnings_in_any_run_including_those_set_aside": {"cutoff_below_recommended": "The cutoff of 420 eV is below the recommended 500 eV.", "lost_moment": "An atom or the cell lost its initial magnetic moment.", "neb_end_point": "The last end point is at least 0.137 eV higher than another geometry on the same side of the energy maximum, so the barrier from this end point is underestimated."}, "run_times": ["a first look at one charge, with several r²SCAN relaxations side by side, in our DFT code (85 atoms): 269 s on 16 vCPUs (AMD EPYC).", "a stretch of the search, which is many r²SCAN relaxations and elastic bands, in our DFT code, 5 runs (85 to 253 atoms): 4,947 to 7,079 s each on 16 vCPUs (AMD EPYC).", "r²SCAN single point, in our DFT code, 2 runs (85 atoms): 18 to 22 s each on 16 vCPUs (AMD EPYC).", "r²SCAN single point, at the higher cutoff and on the finer mesh, in our DFT code, 8 runs (253 atoms): 283 to 343 s each on 16 vCPUs (AMD EPYC).", "relaxations in r²SCAN and then in HSE06, in our DFT code, 2 runs (85 atoms): 80 to 87 s each on 16 vCPUs (AMD EPYC).", "elastic bands in r²SCAN and then in HSE06, with their ends' relaxations, in our DFT code, 6 runs (85 atoms): 256 to 413 s each on 16 vCPUs (AMD EPYC).", "HSE06 single point, in our DFT code (85 atoms): 51 s on 16 vCPUs (AMD EPYC).", "r²SCAN single points that test a closed shell against spin-polarised states, in our DFT code, 3 runs (85 to 253 atoms): 51 to 620 s each on 16 vCPUs (AMD EPYC)."]}